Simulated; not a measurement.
{"formula": "Rb3Pa2H2O5", "space_group": "I4/mmm", "property": "band gap", "method": {"name": "HSE06, without phonons or spin–orbit coupling", "program": "dft", "known_error": "In our tests HSE06 and r²SCAN disagreed on which magnets are half-metals, as on Co₂MnSi and Co₂FeSi, and we have no test of one spin's gap against measurement."}, "notes": ["HSE06 exaggerates a metal's splitting of the spins, and can make a half-metal of one that really has no such gap, or no moments.", "The calculation keeps the crystal's symmetry, so it could miss a gap that needs orbitals or charges to order, or atoms to pair.", "The remaining notes are on the crystal's structure and ground state.", "Few compounds of Pa have been made, so a missing competing phase is likelier than usual.", "A partly filled 5f shell has several states in r²SCAN, and a calculation can end in one that is up to 0.1 eV per atom above the lowest, with another gap and another ranking of the magnetic orders.", "r²SCAN can give a metal moments that are too large, or that the real one lacks, and can choose the wrong order."], "caution": "The crystal's structure or ground state is in some doubt; see the notes after the results.", "structure": {"cell": {"a": 4.392, "c": 23.981}, "sites": [["Rb", "2a", 0, 0, 0], ["Rb", "4e", 0, 0, 0.1856], ["Pa", "4e", 0, 0, 0.4084], ["O", "2b", 0, 0, 0.5], ["O", "8g", 0, 0.5, 0.0983], ["H", "4e", 0, 0, 0.31]], "relaxed_in": "r²SCAN", "starting_structure": "a calculated one from the Alexandria database"}, "values": {"band_gap_eV": 0.0, "gap_of_one_spin_eV": 5.36, "sizes_of_the_largest_moments_within_atomic_spheres_μB": {"Pa": 0.39}}, "ground_state": {"method": "r²SCAN", "program": "dft", "energy_above_hull_meV_per_atom": 40, "band_gap_eV": 0.0, "band_gap_with_spin_orbit_eV": 0.0, "magnetic_order": "ferromagnetic", "kind_of_order_is_decided_in_this_method": false}, "notes_on_the_results": {"notes": ["It is a half-metal in HSE06: the minority spin has a gap of 5.36 eV, with the Fermi level about 3.9 eV above the gap's lower edge.", "In r²SCAN it is a half-metal too.", "The remaining notes are on the crystal's structure and ground state.", "The ground state's moments on protactinium are the spins alone, without the orbital moments that spin–orbit coupling brings. The real moments on protactinium, and their order, may be quite different, or they may vanish.", "The magnetic order is undecided, since the lowest states are too close to rank with confidence.", "r²SCAN puts the filled 5f levels of protactinium too high and the empty ones too low, which can close a gap, and then makes its magnetic order unreliable. Such salts are usually insulators, so the real crystal may well have a gap."]}, "run_times": {"this_property": ["HSE06 single point with band energies, 2 runs (12 atoms, 72 k-points, bands at 6 k-points, spin-polarised): 4.3 to 5.3 min each on 16 vCPUs (Intel Xeon).", "PBEsol+U single point, 3 runs (12 atoms, 25 k-points, spin-polarised): 14 to 21 s each on 4 vCPUs (Intel Xeon), summing to 53 s.", "PBEsol+U search for the lowest filling of the orbitals (12 atoms, 25 k-points, spin-polarised, light settings): 2.3 min on 4 vCPUs (Intel Xeon).", "Together these used 2.8 vCPU-hours."]}}